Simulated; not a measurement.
{"formula": "Bi2MgO4", "space_group": "C2/m", "property": "point defect", "of": {"defect": "Bi on Mg's site"}, "method": {"name": "DD-RSH-CAM supercell at one k-point, with the atoms held where r²SCAN left them after a search in PBEsol, and corrected for its size", "program": "VASP 6.6.1, with our DFT code for the band gap and the permittivities, and pydefect 0.10.1 for the correction"}, "notes": ["Charges from +3 to −3 were calculated, in a supercell of 56 atoms whose images lie 9.5 Å apart. There, at one mean-value k-point, away from Γ, VASP relaxed 29 defect structures with PBEsol, and then, with r²SCAN, the best at each charge that the defect held. A relaxation stops, often at its first step in the second functional, once it is predicted to gain under 4 meV more in the first or 8 meV in the second, and that gain is counted. One that runs out of steps may have up to 50 meV left. The size correction (after Kumagai and Oba) uses a static permittivity of 8 to 42 by axis.", "VASP then ran DD-RSH-CAM on seven of the defect's structures and on the perfect cell, with the atoms held. Those are the states that were stable in r²SCAN or might become so, and the hybrid hasn't tested any other charge. The valence-band top is the perfect cell's highest level, moved by r²SCAN's step from its k-point to the true top, and the gap of 4.1 eV is DD-RSH-CAM's by our DFT code. These values leave out spin–orbit coupling, which narrows the ground state's gap by 0.08 eV. DD-RSH-CAM's share of exact exchange falls from 100% at short range to 21% at long range, which is the inverse of the crystal's electronic permittivity, and is half way between at 0.4 Å.", "Only the nearest neighbours are listed, so longer bonds may be left out.", "In our tests on nine oxides of Zn, Cd or main-group metals, DD-RSH-CAM's gap was always wider than the measured one, by 0.7 eV on average. So this gap may be too wide, and levels may lie nearer one edge or both than is given."], "caution": "Some of these results are doubtful; see the notes after them.", "structure": {"cell": {"a": 10.306, "b": 3.365, "c": 6.701, "beta": 115.17}, "sites": [["Bi", "4i", 0.2051, 0, 0.2265], ["Mg", "2c", 0, 0, 0.5], ["O", "4i", 0.1679, 0, 0.8056], ["O", "4i", 0.3779, 0, 0.5502]], "relaxed_in": "r²SCAN", "starting_structure": "a calculated one from the Materials Project"}, "values": {"host_band_gap_eV": 4.06, "stable_charges": null, "transition_levels": [{"charges": "+3/+1", "above_valence_band_eV": 1.83, "below_conduction_band_eV": 2.24}, {"charges": "+1/-3", "above_valence_band_eV": null, "below_conduction_band_eV": null}]}, "ground_state": {"method": "r²SCAN", "program": "our DFT code", "energy_above_hull_meV_per_atom": 49, "magnetic_order": "none"}, "notes_on_the_results": {"notes": ["As the Fermi level rises through the gap, the defect's charge seems to go from +3 to +1, then −3. (+3/+1) lies 1.83 eV above the valence-band top and 2.24 eV below the conduction-band bottom. It takes more than one electron at once (negative U), and there the charge +2 lies 0.27 eV higher. (+1/−3) isn't settled: at a charge of 0, its electron might trap itself in so polar a crystal, and no distortion that would trap it was calculated. Whatever that state's energy, the charges +1 and −1 cross 3.72 eV above the valence-band top and 0.34 eV below the conduction-band bottom, so the donor level is at least that deep. The charge of −3 may not be stable at all, since the state at a charge of 0 may lie lower.", "Counting from the valence-band top, the study from r²SCAN's energies, in HSE06's gap of 3.2 eV, has (+3/+1) at 1.27 eV; (+1/−3) unsettled at 3.02 eV. That puts (+3/+1) 1.96 eV below HSE06's conduction-band bottom.", "At a charge of +3, it has 6 O at 2.09 to 2.15 Å, where Mg had 6 O at 2.04 to 2.21 Å. At a charge of +1, it has 6 O at 2.29 to 2.38 Å, where Mg had 6 O at 2.04 to 2.21 Å. At a charge of −3, it has 6 O at 2.29 to 2.58 Å, where Mg had 6 O at 2.04 to 2.21 Å, and lies 0.3 Å off the site, and one O atom has moved 1.1 Å off its site.", "At a charge of −3, DD-RSH-CAM leaves a force of 1.0 eV/Å, net of any in the perfect cell, on an atom, so that state might gain up to some tenths of an eV by relaxing.", "These further numbers aren't settled. By DD-RSH-CAM's own states, at +3, +2, +1, 0, −1, −2 and −3, (+1/−3) lies 0.37 eV below the conduction-band bottom, and (+1/0) lies 0.18 eV inside the conduction band. The energy of so spread an electron depends on the cell. At its one k-point, the perfect crystal's lowest empty level lies 0.71 eV above the conduction-band bottom, and the electron gains up to 0.39 eV by exchange with itself.", "The remaining notes are on the crystal's structure and ground state.", "The crystal's relaxation began in space group C2/m with 14 atoms in the primitive cell, and ended within 0.03 Å of a smaller cell in that group.", "Another structure of this formula, one built by analogy with a form of MgSb₂O₄, in space group P4_2/mbc, lies 39 meV per atom below the crystal.", "Without spin–orbit coupling, a wide gap in r²SCAN of an oxide of Bi is typically within about 10% of the measured edge of absorption."], "on_the_method": {"known_error": "This sort of defect wasn't checked systematically, but donors' levels deeper than 0.1 eV were 0.4 eV from measured ones on average, and anion vacancies' 0.2 eV."}}, "run_times": {"this_property": ["Our DFT code, r²SCAN DFPT permittivity and Born charges with their ground state (7 atoms, 108 k-points, further k-points of its own for the field's response): 9 s on 16 vCPUs (AMD EPYC).", "Our DFT code, RPA@r²SCAN dielectric matrix at one q-point with its ground state (7 atoms, 9 k-points, 944 empty bands, 150 eV screening cutoff): 10 s on 16 vCPUs (AMD EPYC).", "Our DFT code, DD-RSH-CAM single point (7 atoms, 108 k-points): 39 s on 16 vCPUs (AMD EPYC).", "Our DFT code, DD-RSH-CAM's screened stand-in single point with band energies (7 atoms, 108 k-points, bands at 3 k-points): 37 s on 16 vCPUs (Intel Xeon).", "Our DFT code, r²SCAN single point, 2 runs (7 atoms): 7 s (108 k-points) and 19 s (450 k-points) on 4 vCPUs.", "Our DFT code, HSE06 single point with band energies (7 atoms, 108 k-points, bands at 3 k-points): 45 s on 16 vCPUs (Intel Xeon).", "Our DFT code, r²SCAN single point with band energies (7 atoms, 225 k-points, bands at 4 k-points): 9 s on 4 vCPUs (Intel Xeon Platinum 8488C).", "Our DFT code, r²SCAN DFPT Γ-point phonons, permittivity and Born charges with their ground state (7 atoms, 108 k-points, further k-points of its own for the field's response): 13 s on 16 vCPUs (AMD EPYC).", "pydefect, finite-size charge corrections, 38 runs: 2 to 3 s each on 4 vCPUs, summing to 87 s.", "Its runs, timed or not, include those on the perfect crystal, and the semilocal search for the defect's structures."]}}